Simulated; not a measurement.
{"formula": "Cs2(SeH)I", "space_group": "P2_1/m", "property": "effective masses", "method": {"name": "r²SCAN+rVV10 without spin–orbit coupling or phonons, as the bare bands' conductivity masses, averaged over each edge's carriers at 300 K", "program": "The DFT code and BoltzTraP2 26.3.1", "known_error": "We have no test on bands as narrow as its holes', whose masses depend strongly on the functional, and whose real carriers often hop as small polarons, while in our tests the electrons' masses of 12 semiconductors were 8% off HSE06's."}, "notes": ["A carrier's mass is the harmonic mean over directions.", "The distance to the next band is the least at one k-point, among the states within 0.1 eV of the edge.", "Spin–orbit coupling on its heavy atoms can change the masses markedly.", "The remaining notes are on the crystal's structure and ground state.", "The gap in r²SCAN+rVV10 is typically 20 to 30% too narrow, by our tests."], "caution": "The crystal's structure or ground state is in some doubt; see the notes after the results.", "values": {"electron_mass_mₑ": 0.45, "electron_masses_by_direction_mₑ": {"along c": 0.22, "along b": 0.85, "normal to the bc plane": 0.92}, "electron_density_of_states_mass_mₑ": 0.54, "effective_density_of_conduction_states_at_300_K_per_cm3": 1e+19, "conduction_bottom_at": "Γ", "distance_to_the_next_conduction_band_eV": 0.37, "hole_mass_mₑ": 3.2, "hole_masses_by_direction_mₑ": {"at 8° from the normal to the bc plane": 2.0, "at 8° from c": 4.3, "along b": 4.7}, "hole_density_of_states_mass_mₑ": 5.0, "effective_density_of_valence_states_at_300_K_per_cm3": 2.8e+20, "valence_top_at": "Γ", "distance_to_the_next_valence_band_eV": 0.0}, "structure": {"cell": {"a": 7.754, "b": 6.461, "c": 8.466, "beta": 123.15}, "sites": [["Cs", "2e", 0.2484, 0.25, 0.3609], ["Cs", "2e", 0.2505, 0.25, 0.8847], ["H", "2e", 0.7455, 0.25, 0.7125], ["Se", "2e", 0.7406, 0.25, 0.8843], ["I", "2e", 0.7594, 0.25, 0.3762]], "relaxed_in": "r²SCAN+rVV10", "starting_structure": "a calculated one from the Alexandria database"}, "ground_state": {"method": "r²SCAN+rVV10", "program": "dft", "energy_above_hull_meV_per_atom": 10, "magnetic_order": "none"}, "notes_on_the_results": {"notes": ["The remaining notes are on the crystal's structure and ground state.", "The crystal's relaxation moved far from the starting structure."]}, "run_times": {"this_property": ["r²SCAN+rVV10 single point with band energies, 6 runs (10 atoms, 30 k-points): from 12 s (bands at 53 k-points) to 37 s (bands at 320 k-points) on 16 vCPUs, summing to 1.9 min.", "BoltzTraP2, band interpolation and Boltzmann transport (10 atoms, 6 bands, 748 irreducible k-points): 21 s on 4 vCPUs (AMD EPYC).", "Together these used 33 vCPU-minutes."]}}